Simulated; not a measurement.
{"formula": "RbFeNpN3", "space_group": "P-1", "property": "magnetic ground state among collinear orders", "method": {"name": "r²SCAN", "program": "dft", "known_error": "On compounds of Ce, Yb and the actinides in our tests, it told rightly whether a magnet has a net moment or is an antiferromagnet in 29 of 41, and gave moments to 30 of 43 that have no magnetic order."}, "notes": ["The moments are spins alone, and a site's is that within a sphere whose radius is about 0.4 of its atom's shortest bond.", "A label such as N3 counts that element's sites, in the structure's order.", "The values with spin–orbit coupling rest on a further run, with no atom moved and the spins started along c. All the others leave it out. A small change in an actinide's spin doesn't show that the coupling matters little.", "A partly filled 5f shell has several states in r²SCAN, and a calculation can end in one that is up to 0.1 eV per atom above the lowest, with another gap and another ranking of the magnetic orders. An order of the 5f electrons can distort a crystal far more here than it really does: in our tests it strained a cubic one by 3.5%.", "The moments on neptunium are the spins alone, without the orbital moment, which opposes the spin and is usually as large or larger. The real moments on neptunium, and their order, may be quite different, or they may vanish.", "The fillings of the 5f orbitals in these states weren't compared, so some of the difference between them may not be a coupling of the spins.", "r²SCAN puts the filled 5f levels of neptunium too high and the empty ones too low, so the real gap may be much wider than r²SCAN's."], "caution": "Some of these results are doubtful; see the notes after them.", "values": {"magnetic_order": "antiferromagnetic", "kind_of_order_is_decided_in_this_method": true, "net_moment_μB_per_formula_unit": 0.0, "site_moments_μB": {"Fe": [2.76, -2.76], "Np": [1.64, -1.64], "N3": [0.1, -0.1], "N2": [0.06, -0.06]}, "with_spin_orbit": {"sizes_of_spin_moments_μB": {"Fe": 2.75, "Np": 1.47}}, "without_it_on_the_same_k_points": {"sizes_of_spin_moments_μB": {"Fe": 2.76, "Np": 1.64}}, "list_of_orders": [{"order": "the ground state's order (spins opposed in half of the Fe–Fe pairs at 2.49 Å, all at 3.49 Å, all of the Fe–Np pairs at 4.22 Å and none at 6.50 Å)", "energy_meV_per_magnetic_atom": -147}, {"order": "spins opposed in half of the Fe–Fe pairs at 2.49 Å, all at 3.49 Å, all of the Fe–Np pairs at 4.22 Å and all at 6.50 Å", "energy_meV_per_magnetic_atom": -147}, {"order": "spins opposed in half of the Fe–Fe pairs at 2.49 Å, all at 3.49 Å, none of the Fe–Np pairs at 4.22 Å and none at 6.50 Å", "energy_meV_per_magnetic_atom": -127}, {"order": "parallel spins", "energy_meV_per_magnetic_atom": 0}, {"order": "Fe opposed to Np (spins opposed in none of the Fe–Fe pairs at 2.49 Å, none at 3.49 Å, all of the Fe–Np pairs at 4.22 Å and all at 6.50 Å)", "energy_meV_per_magnetic_atom": 35}]}, "structure": {"cell": {"a": 3.488, "b": 7.984, "c": 8.316, "alpha": 73.41, "beta": 89.02, "gamma": 86.88}, "sites": [["Rb", "2i", 0.2354, 0.2021, 0.2724], ["Fe", "2i", 0.2284, 0.0845, 0.9041], ["Np", "2i", 0.2709, 0.6599, 0.3438], ["N", "2i", 0.1864, 0.168, 0.6626], ["N", "2i", 0.2703, 0.8455, 0.046], ["N", "2i", 0.2871, 0.515, 0.6362]], "relaxed_in": "r²SCAN", "starting_structure": "a calculated one from the Alexandria database"}, "ground_state": {"method": "r²SCAN", "program": "dft", "energy_above_hull_meV_per_atom": 12}, "notes_on_the_results": {"notes": ["By their coarse meshes of k-points, the list's energies can be several meV off.", "The crystal's relaxation began in space group P2_1/m with 12 atoms in the primitive cell, and didn't keep that symmetry.", "Spins are opposed in all of the Fe–Fe pairs at 2.41 Å and in none at 2.56 Å. The spins form alternating (1 1 −1) layers, 2.9 Å apart. The pairs that N bridges at over 140° are Fe–N–Np at 4.22 Å (144°), all opposed.", "This is the lowest state found from 42 collinear starts. The list's distances and energies, per Fe or Np atom, are from rougher runs with fewer k-points, on one structure from earlier in the search, far from the final one. With the two compared states relaxed and with the full k-points, this state lies 98 meV per Fe or Np atom below parallel spins. The list leaves out further states, from −80 up. In the list, the states at −127, 0 and +35 are metals."]}}